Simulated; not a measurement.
{"formula": "Mn(H2PO4)2·2H2O", "space_group": "P2_1/c", "property": "effective masses", "method": {"name": "r²SCAN+U+rVV10 without spin–orbit coupling or phonons, as the bare bands' conductivity masses, averaged over each edge's carriers at 300 K", "program": "The DFT code and BoltzTraP2 26.3.1"}, "notes": ["The layers lie in the bc plane.", "A carrier's mass is the harmonic mean over directions.", "The distance to the next band is the least at one k-point, among the states within 0.1 eV of the edge.", "The moments are held in their order, which a real crystal may have lost at 300 K. Another order, even of nearly the same energy, can halve or double a heavy mass.", "Values are capped at 50 mₑ. A heavier mass is only rough, and the interpolation's noise can make it far too light.", "These masses can depend strongly on the U, and with the same U two codes differed by a quarter in one of our tests. Real carriers in such a crystal may hop as small polarons, which are left out.", "Coordinates of k are in the reciprocal axes of the conventional cell.", "The remaining notes are on the crystal's structure and ground state.", "In our tests on oxides of divalent Mn or Ni, the gap in r²SCAN with a U was mostly too narrow, by up to 1.8 eV.", "r²SCAN+U+rVV10 can choose the wrong magnetic order, or give one to a crystal that really has none."], "caution": "Some of these results are doubtful; see the notes after them.", "structure": {"cell": {"a": 5.261, "b": 10.183, "c": 8.67, "beta": 124.43}, "sites": [["Mn", "2a", 0, 0, 0], ["H", "4e", 0.1205, 0.2235, 0.5096], ["H", "4e", 0.4485, 0.609, 0.0945], ["H", "4e", 0.3962, 0.0458, 0.7194], ["H", "4e", 0.3849, 0.5772, 0.3223], ["P", "4e", 0.0959, 0.7157, 0.8383], ["O", "4e", 0.0232, 0.169, 0.8571], ["O", "4e", 0.1394, 0.17, 0.614], ["O", "4e", 0.1371, 0.6368, 0.3637], ["O", "4e", 0.4076, 0.6424, 0.9741], ["O", "4e", 0.4917, 0.0363, 0.2198]], "relaxed_in": "r²SCAN+U+rVV10 (U = 1.7 eV on Mn)", "starting_structure": "a measured one from the Crystallography Open Database"}, "values": {"electron_mass_mₑ": 0.5, "electron_masses_by_direction_mₑ": {"at 10° from the normal to the bc plane": 0.52, "across that direction": 0.5}, "electron_mass_within_layers_mₑ": 0.5, "electron_density_of_states_mass_mₑ": 0.5, "effective_density_of_conduction_states_at_300_K_per_cm3": 8.8e+18, "conduction_bottom_at": "Γ", "distance_to_the_next_conduction_band_of_its_spin_eV": 0.88, "hole_mass_mₑ": 25, "hole_masses_by_direction_mₑ": {"at 2° from a": 9.9, "along b": "over 50", "at 2° from the normal to the ab plane": "over 50"}, "hole_mass_within_layers_mₑ": 37, "hole_density_of_states_mass_mₑ": 17, "effective_density_of_valence_states_at_300_K_per_cm3": 1.8e+21, "valence_top_at": "zone-boundary point k = (0.5, 0, −0.5)", "distance_to_the_next_valence_band_of_its_spin_eV": 0.01}, "ground_state": {"method": "r²SCAN+U+rVV10", "program": "dft", "energy_above_hull_meV_per_atom": 0, "magnetic_order": "antiferromagnetic"}, "notes_on_the_results": {"notes": ["Holes, whose edge lies at the zone-boundary point k = (0.5, 0, −0.5): 9.94 mₑ at 2° from a, 84 along b and 120 at 2° from the normal to the ab plane, with a harmonic mean of 24.8. Within the layers the mass runs from 24.0 mₑ along c to 84 along b, with a harmonic mean of 37.3, or 32.4 with the heavier counted as 50. Their density-of-states mass, with all bands and valleys, is 17.0 mₑ. At the edge's own wavevector, the next band of its spin lies 0.21 eV lower. Among the states within 0.1 eV of the edge, that vertical distance falls to about 0.01 eV."], "on_the_method": {"known_error": "We have no test on magnets or on bands as narrow as its holes', whose masses depend strongly on the functional and the U, and whose real carriers often hop as small polarons."}}, "run_times": {"this_property": ["r²SCAN+U+rVV10 single point with band energies, 5 runs (42 atoms, 108 k-points, spin-polarised): from 46 s (bands at 74 k-points) to 1.9 min (bands at 320 k-points) on 16 vCPUs (AMD EPYC), summing to 6.3 min.", "BoltzTraP2, band interpolation and Boltzmann transport (42 atoms, 6 bands, 576 irreducible k-points): 6 s on 4 vCPUs (AMD EPYC).", "Together these used 1.7 vCPU-hours."]}}